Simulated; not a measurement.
{"formula": "CdInSbTe", "space_group": "R3m", "property": "Pockels effect", "method": {"name": "r²SCAN perturbation theory for χ⁽²⁾, the Raman tensors and the Born charges, and r²SCAN+rVV10 finite displacements for the vibrations at Γ, in a clamped cell at 0 K and at low optical frequency", "program": "The DFT code, with our own scripts for combining those by Veithen, Gonze and Ghosez's formula", "known_error": "The error of these figures isn't known, since our tests against measurement counted no such run."}, "notes": ["If spin–orbit coupling, which this response leaves out, makes the real gap narrower than r²SCAN's is without it, the electrons' response is probably larger, and if it closes or inverts the gap these values don't hold.", "The remaining notes are on the crystal's structure and ground state.", "The ground state's two gaps alone don't show whether spin–orbit coupling has inverted the bands.", "Without spin–orbit coupling, a narrow gap in r²SCAN+rVV10 of a compound of Sb, Te, Hg or Tl can be too wide as well as too narrow.", "With spin–orbit coupling a gap in r²SCAN+rVV10 is usually too narrow, unless the bands are inverted, so it needn't be nearer the real one than the gap without."], "caution": "Some of these results are doubtful; see the notes after them.", "structure": {"cell": {"a": 4.605, "c": 22.666}, "sites": [["Cd", "3a", 0, 0, 0], ["In", "3a", 0, 0, 0.4961], ["Sb", "3a", 0, 0, 0.123], ["Te", "3a", 0, 0, 0.6217]], "relaxed_in": "r²SCAN+rVV10", "starting_structure": "a calculated one, made by putting other elements into a structure from the Materials Project or the Crystallography Open Database and relaxing it with the learned potential PET-OMat"}, "values": {"largest_r_pm_per_V": null, "largest_n3r_pm_per_V": null, "largest_n3r_over_the_permittivity_along_the_field_pm_per_V": null}, "ground_state": {"method": "r²SCAN+rVV10", "program": "dft", "energy_above_hull_meV_per_atom": 17, "magnetic_order": "none"}, "notes_on_the_results": {"notes": ["This run failed a check, so its figures are only in these notes, as calculated, and aren't given as values. In r²SCAN+rVV10 the least direct gap is only 0.52 eV, under our limit of 0.7 eV, below which a response of third order depends strongly on the gap, and may not be converged.", "The electrons' response keeps r²SCAN's own gap, which is about 0.5 eV on its k-mesh, though a mesh can miss the band edges. The cell is clamped, as above its acoustic resonances, so the part that a piezoelectric strain adds is left out.", "r in pm/V, with its electrons' and its ions' parts in brackets, and x along a and z along c: r₃₃ = −6.81 (−7.78, +0.97), r₂₂ = +4.40 (+5.59, −1.18), r₅₁ = +1.63 (+1.94, −0.31), r₁₃ = +1.41 (+1.78, −0.37), and symmetry gives the rest.", "The largest coefficient for any polarisation of the light and direction of the field is 6.81 pm/V, for light polarised along c and a field along c. The clamped permittivity along that field is 13.3.", "Of that coefficient, taken as positive, the electrons give +7.78 pm/V and the ions −0.97. The ions' largest parts come from the vibrations at 163 cm⁻¹ (−0.54 pm/V, with its kinetic energy 52% on Sb, 26% on Cd and 19% on In), 115 cm⁻¹ (−0.24 pm/V, with 40% on Cd, 33% on Te, 15% on In and 13% on Sb) and 153 cm⁻¹ (−0.19 pm/V, with 42% on In, 37% on Te and 11% on Cd).", "The electrons' refractive index n at low frequency is 3.357 for light polarised across c and 3.216 along it. A field E changes the refractive index n by −n³rE/2.", "The product n³r reaches 227 pm/V, for about the same light and field as r.", "The ratio of n³r to the clamped permittivity along the field reaches 17.0 pm/V, for about the same light and field as r."]}, "run_times": {"this_property": ["r²SCAN DFPT Raman tensors and χ⁽²⁾ with their ground state (4 atoms, 5×5×5 k-mesh, 12×12×12 k-mesh for the density and further k-points of its own for the field's response): 9.4 min on 16 vCPUs (AMD EPYC).", "r²SCAN+rVV10 finite-difference Γ-point phonons with their ground state (4 atoms, 256 k-points): 78 s on 4 vCPUs (Intel Xeon 6975P-C).", "r²SCAN DFPT permittivity and Born charges with their ground state (4 atoms, 256 k-points, further k-points of its own for the field's response): 3.6 min on 4 vCPUs (Intel Xeon Platinum 8259CL).", "Together these used 2.8 vCPU-hours."]}}